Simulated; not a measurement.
{"formula": "LaTiSe3", "space_group": "Pnma", "property": "relaxed structure and formation energy", "method": {"name": "r²SCAN", "program": "dft", "known_error": "On compounds other than oxides and halides in our tests, it missed measured formation enthalpies by 0.06 eV per atom and volumes by 1.6% on average. Its competing phases and elements may have used any of our builds. Put on one zero, their energies agreed within 0.13 meV per atom in nine of ten, but about one magnetic run in fifty ended in another state."}, "notes": ["A learned potential took the relaxation's first steps, and DFT finished it. No distortion of lower symmetry was looked for, except any that an order of spins or orbitals brings, so the crystal may be unstable against one.", "The hull is built from a list of measured and predicted phases of these elements, in the same method. Most of those were relaxed by a learned potential and then loosely by DFT, which in a few left the potential's cell as it was.", "In our tests the cohesive energies of 22 transition metals missed by 0.4 eV per atom on average, and a compound carries its elements' errors in proportion.", "A label such as Se1 counts that element's sites, in the structure's order.", "Our list of phases has no other structure of this formula, so none was compared.", "r²SCAN can choose the wrong magnetic order, or give one to a crystal that really has none."], "caution": "Some of these results are doubtful; see the notes after them.", "values": {"formation_energy_eV_per_atom": -1.837, "energy_above_hull_meV_per_atom": 16, "cohesive_energy_eV_per_atom": 5.08, "band_gap_eV": 0.48, "gap_is_direct": false, "least_direct_gap_eV": 0.59, "density_g_per_cm3": 5.97, "volume_Å3_per_atom": 23.57, "magnetic_order": "antiferromagnetic", "kind_of_order_is_decided_in_this_method": true, "net_moment_μB_per_formula_unit": 0.0, "dimensions_of_bonding": 3, "is_polar": false, "nearest_neighbours_Å": {"Ti–Se": 2.52, "La–Se": 3.07}, "neighbours": {"La": "9 Se at 3.07 to 3.40 Å and 1 Ti at 3.70 Å", "Ti": "6 Se (1 at 2.52, 1 at 2.56 and 4 at 2.67 Å), 2 Ti at 3.64 Å and 1 La at 3.70 Å [TiSe₆ octahedron, angles 79 to 101°]", "Se1": "1 Ti at 2.56 Å and 4 La (2 at 3.17 and 2 at 3.19 Å)", "Se2": "2 Ti at 2.67 Å (101° apart) and 3 La (2 at 3.07 and 1 at 3.20 Å)", "Se3": "3 Ti (1 at 2.52 and 2 at 2.67 Å) and 2 La at 3.14 and 3.40 Å"}, "lowest_mixture_of_other_formulas": [{"formula": "La2Se3", "space_group": "Pnma", "share_of_atoms": 0.5, "formation_energy_eV_per_atom": -2.348, "structure_is_by_analogy": true}, {"formula": "Ti2Se3", "space_group": "P2_1/m", "share_of_atoms": 0.5, "formation_energy_eV_per_atom": -1.359, "structure_is_from": "OQMD"}], "energy_above_that_mixture_meV_per_atom": 16}, "structure": {"cell": {"a": 8.338, "b": 4.108, "c": 13.762}, "sites": [["La", "4c", 0.0841, 0.25, 0.1687], ["Ti", "4c", 0.3406, 0.25, 0.9495], ["Se", "4c", 0.1959, 0.25, 0.7858], ["Se", "4c", 0.3374, 0.25, 0.5097], ["Se", "4c", 0.4812, 0.25, 0.1116]], "relaxed_in": "r²SCAN", "before_relaxation": {"source": "a calculated one from the Alexandria database", "space_group": "Pnma", "cell": {"a": 8.351, "b": 3.948, "c": 14.056}, "sites": [["La", "4c", 0.0841, 0.25, 0.1705], ["Ti", "4c", 0.3559, 0.25, 0.9524], ["Se", "4c", 0.1997, 0.25, 0.7897], ["Se", "4c", 0.339, 0.25, 0.5069], ["Se", "4c", 0.4735, 0.25, 0.1165]]}}, "notes_on_the_results": {"notes": ["Through its 9 Se, La shares faces with 4 La and 1 Ti, edges with 2 La and 4 Ti, and corners with 4 La and 5 Ti. Through its 6 Se, Ti shares a face with 1 La, edges with 4 La and 4 Ti, and corners with 5 La.", "The formation energy is relative to double hcp La, ω-Ti (lower in r²SCAN than its usual form) and trigonal Se.", "The band gap is indirect, from a point near k = (0.48, 0.27, 0) to a point near k = (0, 0.46, 0). The least direct gap lies at a point near k = (0, 0.42, 0). Here k is in the reciprocal axes of the conventional cell.", "Without a U, the gap in r²SCAN of a compound with moments on an open d shell can be several times too narrow."]}, "run_times": {"relaxation_and_ground_state": ["The learned potential PET-MAD, first guess at the structure, which DFT may not use (20 atoms): 13 s on 4 vCPUs (AMD EPYC).", "r²SCAN single point (20 atoms, 24 k-points, spin-polarised): 40 s on 4 vCPUs (AMD EPYC).", "r²SCAN single point, 33 runs: from 11 s (20 atoms, 120 k-points, light settings) to 6.5 min (80 atoms, 72 k-points, spin-polarised) on 16 vCPUs, summing to 41 min.", "r²SCAN relaxation, 6 runs (spin-polarised): from 42 s (20 atoms, 84 k-points, 5 steps) to 8.7 min (80 atoms, 16 k-points, 8 steps) on 16 vCPUs (Intel Xeon), summing to 22 min.", "r²SCAN single point with band energies, 3 runs (20 atoms, 288 k-points, spin-polarised): from 2.3 min (bands at 27 k-points) to 3.9 min (bands at 85 k-points) on 16 vCPUs (Intel Xeon), summing to 8.6 min.", "Together these used 19 vCPU-hours."]}}